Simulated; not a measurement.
{"material": "amorphous SiO₂/largely crystalline HfO₂ with an oxide layer of 75% Zr and 25% Nb", "family": "dipole layers between amorphous silica and largely crystalline hafnia", "design": {"dopant": "Nb", "codopant": "Zr", "share": 75}, "added_cations_1e14_per_cm2": {"Nb": 1.81, "Zr": 5.44}, "method": "Learned potentials made this structure. NEP89 quenched the two films, and PET-MAD relaxed them, and then, with every mass set to 25 u, melted the middle of the stack at 5000 K, held it at 3200 K for 4.5 ps, cooled it to 1400 K in 9 ps and then to 100 K, and relaxed it. r²SCAN at 500 eV (PAW, Γ point, dipole correction) then relaxed it for up to 12 steps, towards 0.12 eV/Å. Atoms tagged 0 stayed where the potentials put them, and those tagged 2 moved as one body. The undoped stacks' and crystalline oxides' values were calculated beforehand in the DFT code, with the same PAW files. A threshold shift is the vacuum step of a blank, which is the same stack with a layer of HfO₂, less this stack's.", "check_against_measurements": "This method missed its check: for six elements, differences between mean shifts were 0.32 V off, where 0.25 was allowed and predicting no change gives 0.44. That supports a large change's direction, and not its size. The other quantities are unchecked. No measured shift was compared for Nb. No measured shift was compared for Zr.", "limits": "There is no silicon channel, gate metal or fixed charge, and the layer was put at the interface by hand. The potentials have no explicit long-range electrostatics. PET-MAD's energies favour large dipoles more than r²SCAN's do, so it probably exaggerates differences between layers. The slab's free faces can set its gap. The melt's height is fixed by an assumed volume for each oxide, which the added thickness mostly repeats.", "note": "This is one small glass. Its step scatters from glass to glass by 0.6 to 1.2 V, depending on the layer, so only the mean of many is a prediction. A state's shares are as the DFT code divides it among the atoms, and another division would give other shares.", "zero_of_the_shifts": "The blank only adds HfO₂ to HfO₂, which should shift nothing, yet its vacuum step lies 0.26 ± 0.05 V from that of the stack with no layer, for an unknown cause. So the zero of these shifts is unsure by about that much, and those from the blank were mostly more negative than the measured ones. This layer's mean shift is negative from the blank and positive from the stack with no layer, so the calculation doesn't show which way it moves a threshold.", "threshold_shift_of_all_cells_V": {"mean": -0.087, "standard_error": 0.065, "cells": 128, "mean_from_the_stack_with_no_layer": 0.178}, "r2SCAN": {"vacuum_step_hafnia_less_silica_eV": -0.952, "slab_gap_eV": 3.688, "highest_filled_state_shares": {"O": 0.95, "Si": 0.0, "Hf": 0.04, "Zr": 0.0, "Nb": 0.0}, "lowest_empty_state_shares": {"O": 0.31, "Si": 0.03, "Hf": 0.0, "Zr": 0.02, "Nb": 0.65}, "threshold_shift_V": -0.51, "largest_force_left_eV_per_angstrom": 0.074, "dopants": {"Nb": {"effective_coordination_number": 4.21, "oxygen_bond_angstrom": 1.891, "share_of_its_oxygens_on_Si": 0.4, "share_of_its_oxygens_on_Hf": 0.4}, "Zr": {"effective_coordination_number": 5.37, "oxygen_bond_angstrom": 2.073, "share_of_its_oxygens_on_Si": 0.34, "share_of_its_oxygens_on_Hf": 0.66}}, "Si_O_Si_bridges": 41, "oxygens_on_one_Si": 14, "O_O_bonds": 0}, "structure_from_the_learned_potentials": {"cell_angstrom": [10.5, 10.5, 29.0], "elements": "O Si O O O O O O O O O O O Si Si Si O O Si Si O O O O Si Si O Si Si O Si O Si O O O O Si O Si Si O O O Si O O O O O Si O O O O O O O Si O Si O Si O O Si Si Si Si O O O Hf O O Hf Hf O O O O O O O O O O O O Hf O O O Hf O Hf O O O O O O Hf O Hf O O Hf Hf Hf O O Hf O O O Hf Hf O O O O Hf O Hf Hf O Hf O Hf O Hf O O Hf Hf O O O Hf O O O Hf O Zr O Zr O O O Zr O O O O O O O Nb O Zr Zr Zr Nb O O O O", "tags": "0110011100010000110011011111000110010011100000101001011000011110001100111112112222211121222111121121222111221121222211221121212211222112221112121111111111111111111111111", "positions_angstrom": [[9.02, 7.674, 5.906], [5.819, 2.287, 15.533], [3.483, 7.918, 10.444], [6.569, 7.898, 8.516], [5.704, 0.952, 7.558], [4.71, 10.318, 10.222], [7.085, 2.346, 16.496], [2.802, 1.506, 9.78], [7.184, 9.766, 5.969], [5.627, 4.313, 5.34], [6.888, 3.154, 7.225], [0.902, 7.148, 10.419], [9.786, 10.264, 5.866], [10.114, 6.482, 6.244], [3.222, 9.884, 6.187], [6.782, 3.162, 5.597], [9.463, 0.612, 11.515], [5.768, 8.403, 11.719], [4.653, 4.762, 6.606], [9.652, 3.538, 5.881], [5.635, 5.997, 10.21], [0.469, 10.428, 16.054], [3.261, 10.345, 7.739], [5.368, 2.368, 9.615], [5.479, 5.398, 11.724], [2.086, 7.906, 9.596], [1.715, 9.5, 9.57], [9.964, 6.976, 13.697], [9.175, 4.836, 8.503], [6.327, 1.685, 5.106], [5.993, 0.391, 6.034], [7.444, 9.991, 10.048], [3.894, 4.525, 16.883], [0.166, 2.249, 5.739], [3.303, 5.57, 6.182], [8.509, 7.308, 14.464], [5.41, 5.811, 7.572], [2.508, 6.942, 6.599], [6.971, 1.34, 11.969], [5.987, 2.54, 12.432], [7.858, 8.674, 9.202], [2.224, 7.022, 8.191], [3.272, 8.268, 6.106], [9.987, 6.098, 7.836], [8.67, 9.215, 6.397], [1.891, 0.118, 5.565], [8.758, 7.607, 10.014], [4.352, 3.371, 7.443], [3.698, 9.769, 12.472], [10.084, 5.055, 5.434], [0.534, 0.724, 6.269], [9.789, 5.026, 10.031], [1.067, 7.062, 5.887], [2.833, 3.876, 17.992], [0.086, 8.488, 13.986], [8.748, 9.251, 8.018], [8.274, 3.358, 5.025], [9.363, 3.619, 7.464], [5.638, 2.512, 8.031], [4.473, 1.888, 11.979], [7.931, 0.125, 11.442], [3.977, 5.376, 12.344], [9.888, 6.585, 10.604], [4.597, 10.316, 5.466], [0.81, 0.624, 7.898], [6.348, 6.304, 8.772], [4.329, 1.369, 10.385], [4.377, 9.048, 11.217], [2.168, 0.381, 8.788], [7.698, 5.417, 8.767], [8.044, 9.372, 12.515], [2.7, 7.647, 14.079], [5.15, 9.482, 16.381], [9.103, 1.126, 18.26], [7.351, 8.83, 20.244], [2.029, 0.721, 23.542], [1.996, 10.266, 19.891], [5.598, 3.167, 18.664], [3.778, 7.12, 23.974], [3.778, 9.927, 23.915], [7.277, 9.929, 23.922], [7.28, 1.87, 23.973], [3.779, 4.678, 23.92], [3.838, 0.819, 20.178], [3.678, 3.488, 20.32], [3.813, 6.066, 20.111], [9.018, 4.724, 21.966], [5.387, 0.766, 15.113], [9.027, 7.446, 22.159], [9.028, 0.724, 23.545], [5.527, 9.972, 21.961], [2.018, 1.269, 18.393], [1.949, 6.309, 18.3], [5.457, 10.082, 19.821], [9.04, 6.48, 18.274], [2.029, 5.972, 23.547], [0.256, 6.046, 20.103], [5.464, 8.501, 18.426], [9.017, 9.973, 21.961], [9.054, 3.681, 18.412], [7.276, 4.68, 23.928], [5.527, 4.724, 21.965], [5.53, 0.722, 23.546], [1.979, 8.894, 18.436], [5.437, 4.801, 19.832], [3.743, 8.805, 20.297], [3.778, 1.868, 23.972], [0.279, 3.308, 22.447], [0.208, 2.285, 18.579], [2.07, 4.942, 19.838], [2.026, 4.72, 21.964], [0.564, 2.842, 16.676], [3.78, 8.558, 22.444], [2.029, 2.193, 22.155], [5.529, 7.445, 22.161], [2.026, 9.968, 21.959], [1.866, 8.835, 15.461], [0.324, 7.541, 18.622], [0.276, 9.928, 23.912], [0.279, 7.12, 23.972], [3.677, 8.107, 16.583], [0.247, 0.841, 20.145], [0.279, 8.557, 22.443], [3.259, 5.197, 15.583], [7.278, 3.313, 22.449], [9.036, 10.279, 19.853], [7.28, 7.122, 23.975], [3.779, 3.309, 22.446], [0.384, 7.839, 16.521], [8.933, 5.074, 19.825], [0.28, 1.869, 23.971], [9.027, 5.974, 23.55], [5.531, 2.196, 22.161], [7.358, 3.627, 20.335], [7.476, 2.401, 18.472], [5.53, 5.973, 23.55], [9.029, 2.197, 22.158], [0.277, 4.678, 23.918], [1.568, 0.025, 13.798], [3.858, 2.107, 18.622], [0.506, 3.529, 20.164], [2.028, 7.442, 22.157], [3.275, 10.301, 15.652], [7.278, 8.562, 22.447], [2.544, 2.369, 14.446], [3.522, 0.684, 13.841], [5.023, 0.469, 17.918], [3.592, 7.506, 18.57], [9.174, 8.998, 18.254], [5.735, 8.563, 14.51], [9.512, 6.654, 12.172], [7.442, 7.745, 18.503], [0.219, 8.815, 20.311], [7.018, 6.076, 19.682], [6.445, 6.175, 12.804], [10.19, 1.911, 14.048], [0.579, 5.856, 14.016], [4.805, 5.57, 17.77], [7.139, 0.812, 19.782], [0.974, 1.695, 15.302], [4.584, 3.091, 16.332], [2.616, 5.79, 13.844], [10.015, 10.471, 13.336], [9.165, 8.987, 16.021], [6.857, 7.954, 13.264], [7.195, 8.674, 16.662], [6.167, 3.912, 11.644], [8.638, 10.333, 14.776], [5.95, 2.904, 14.006]]}, "structure_after_r2SCAN": {"cell_angstrom": [10.5, 10.5, 29.0], "elements": "O Si O O O O O O O O O O O Si Si Si O O Si Si O O O O Si Si O Si Si O Si O Si O O O O Si O Si Si O O O Si O O O O O Si O O O O O O O Si O Si O Si O O Si Si Si Si O O O Hf O O Hf Hf O O O O O O O O O O O O Hf O O O Hf O Hf O O O O O O Hf O Hf O O Hf Hf Hf O O Hf O O O Hf Hf O O O O Hf O Hf Hf O Hf O Hf O Hf O O Hf Hf O O O Hf O O O Hf O Zr O Zr O O O Zr O O O O O O O Nb O Zr Zr Zr Nb O O O O", "tags": "0110011100010000110011011111000110010011100000101001011000011110001100111112112222211121222111121121222111221121222211221121212211222112221112121111111111111111111111111", "positions_angstrom": [[9.02, 7.674, 5.906], [5.964, 2.037, 15.503], [3.537, 7.863, 10.382], [6.569, 7.898, 8.516], [5.704, 0.952, 7.558], [4.763, 10.25, 10.195], [7.229, 2.06, 16.465], [2.838, 1.46, 9.808], [7.184, 9.766, 5.969], [5.627, 4.313, 5.34], [6.888, 3.154, 7.225], [0.925, 7.14, 10.421], [9.786, 10.264, 5.866], [10.114, 6.482, 6.244], [3.222, 9.884, 6.187], [6.782, 3.162, 5.597], [9.593, 0.461, 11.519], [5.862, 8.301, 11.652], [4.653, 4.762, 6.606], [9.652, 3.538, 5.881], [5.647, 5.91, 10.195], [0.576, 10.146, 16.082], [3.261, 10.345, 7.739], [5.377, 2.331, 9.611], [5.526, 5.264, 11.691], [2.111, 7.891, 9.593], [1.735, 9.482, 9.557], [10.027, 6.77, 13.669], [9.175, 4.836, 8.503], [6.327, 1.685, 5.106], [5.993, 0.391, 6.034], [7.494, 9.959, 10.058], [3.999, 4.216, 16.835], [0.166, 2.249, 5.739], [3.303, 5.57, 6.182], [8.573, 7.091, 14.433], [5.41, 5.811, 7.572], [2.508, 6.942, 6.599], [7.101, 1.252, 11.97], [6.079, 2.413, 12.428], [7.877, 8.648, 9.202], [2.224, 7.022, 8.191], [3.272, 8.268, 6.106], [9.987, 6.098, 7.836], [8.67, 9.215, 6.397], [1.891, 0.118, 5.565], [8.787, 7.577, 9.998], [4.352, 3.371, 7.443], [3.763, 9.604, 12.439], [10.084, 5.055, 5.434], [0.534, 0.724, 6.269], [9.819, 4.996, 10.008], [1.067, 7.062, 5.887], [2.976, 3.543, 17.961], [0.174, 8.258, 13.994], [8.748, 9.251, 8.018], [8.274, 3.358, 5.025], [9.363, 3.619, 7.464], [5.638, 2.512, 8.031], [4.571, 1.75, 11.991], [8.045, 0.033, 11.449], [4.029, 5.202, 12.306], [9.921, 6.552, 10.578], [4.597, 10.316, 5.466], [0.81, 0.624, 7.898], [6.348, 6.304, 8.772], [4.377, 1.296, 10.386], [4.467, 8.954, 11.169], [2.168, 0.381, 8.788], [7.698, 5.417, 8.767], [8.127, 9.255, 12.492], [2.768, 7.392, 14.086], [5.285, 9.194, 16.364], [9.21, 0.741, 18.23], [7.482, 8.426, 20.197], [2.162, 0.322, 23.494], [2.129, 9.885, 19.841], [5.718, 2.825, 18.619], [3.911, 6.721, 23.925], [3.911, 9.528, 23.866], [7.41, 9.53, 23.874], [7.413, 1.471, 23.924], [3.912, 4.279, 23.871], [3.975, 0.441, 20.138], [3.807, 3.109, 20.281], [3.938, 5.694, 20.062], [9.152, 4.325, 21.918], [5.518, 0.524, 15.076], [9.16, 7.047, 22.11], [9.161, 0.325, 23.496], [5.66, 9.573, 21.912], [2.152, 0.912, 18.374], [2.081, 5.961, 18.263], [5.588, 9.713, 19.791], [9.164, 6.103, 18.232], [2.162, 5.573, 23.498], [0.38, 5.659, 20.045], [5.59, 8.169, 18.378], [9.15, 9.574, 21.912], [9.173, 3.294, 18.387], [7.409, 4.281, 23.879], [5.66, 4.325, 21.917], [5.663, 0.324, 23.498], [2.103, 8.547, 18.35], [5.562, 4.439, 19.798], [3.862, 8.421, 20.241], [3.911, 1.469, 23.924], [0.412, 2.91, 22.398], [0.317, 1.895, 18.566], [2.198, 4.576, 19.795], [2.159, 4.321, 21.916], [0.717, 2.541, 16.696], [3.913, 8.159, 22.395], [2.162, 1.794, 22.106], [5.662, 7.046, 22.112], [2.159, 9.57, 21.911], [1.993, 8.564, 15.516], [0.441, 7.163, 18.571], [0.409, 9.529, 23.864], [0.412, 6.721, 23.924], [3.824, 7.81, 16.538], [0.37, 0.444, 20.104], [0.412, 8.158, 22.394], [3.319, 4.903, 15.558], [7.412, 2.914, 22.401], [9.156, 9.89, 19.816], [7.413, 6.723, 23.926], [3.912, 2.91, 22.398], [0.483, 7.514, 16.476], [9.054, 4.696, 19.778], [0.413, 1.47, 23.923], [9.16, 5.575, 23.501], [5.664, 1.797, 22.112], [7.481, 3.248, 20.288], [7.587, 2.024, 18.452], [5.663, 5.574, 23.502], [9.162, 1.798, 22.11], [0.41, 4.279, 23.869], [1.678, -0.215, 13.85], [3.982, 1.756, 18.604], [0.643, 3.14, 20.131], [2.162, 7.044, 22.108], [3.406, 10.044, 15.678], [7.411, 8.164, 22.398], [2.656, 2.107, 14.442], [3.652, 0.45, 13.875], [5.208, 0.16, 17.893], [3.727, 7.144, 18.513], [9.279, 8.62, 18.213], [5.823, 8.387, 14.448], [9.532, 6.572, 12.139], [7.559, 7.365, 18.438], [0.357, 8.421, 20.256], [7.139, 5.699, 19.624], [6.502, 6.045, 12.752], [10.3, 1.65, 14.085], [0.619, 5.617, 13.93], [4.92, 5.259, 17.712], [7.266, 0.428, 19.771], [1.101, 1.404, 15.316], [4.719, 2.813, 16.283], [2.669, 5.542, 13.824], [10.127, 10.239, 13.331], [9.275, 8.698, 15.991], [6.95, 7.809, 13.204], [7.309, 8.354, 16.616], [6.231, 3.788, 11.635], [8.754, 10.076, 14.779], [6.088, 2.724, 14.009]]}, "run_times": ["melt and quench of 2 cells with the learned potential PET-MAD, 64 runs (169 atoms): 2,537 to 5,374 s each on 4 vCPUs (AMD EPYC, Intel Xeon).", "r²SCAN relaxation, 128 runs (169 atoms): 93 to 1,081 s each on 16 vCPUs (AMD EPYC, Intel Xeon).", "HSE06 single point, 4 runs (169 atoms): 486 to 819 s each on 16 vCPUs (AMD EPYC, Intel Xeon)."]}